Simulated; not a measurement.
{"formula": "InAlTe3", "space_group": "P2_1/c", "property": "Bader charges", "method": {"name": "r²SCAN+rVV10, with Bader's analysis of the density", "program": "our DFT code", "known_error": "In our tests on over 100 crystals, our DFT code's and VASP's mean charges of an element differed by 0.01 e in the median, and by about 0.3 e at most, in perchlorates, where our DFT code's match a calculation with all the electrons."}, "notes": ["Sites are numbered by element in the order of the structure's list, and are given only where an element's atoms differ by 0.05 e or more.", "A Bader charge is not an oxidation state: in a salt it's usually smaller, and in an alloy it also counts how the atoms share the space.", "Our own script averages the atoms' charges, and gives any maximum of the density on a bond between two like atoms of a non-metal or metalloid to those atoms.", "The values leave out spin–orbit coupling.", "The remaining notes are on the crystal's structure and ground state.", "Without spin–orbit coupling, a narrow gap in r²SCAN+rVV10 of a compound of Sb, Te, Hg or Tl can be too wide as well as too narrow.", "With spin–orbit coupling a gap in r²SCAN+rVV10 is usually too narrow, so it needn't be nearer the real one than the gap without."], "caution": "The crystal's structure or ground state is in some doubt; see the notes after the results.", "values": {"mean_charges_e": {"In": 0.89, "Al": 1.98, "Te": -0.96}, "charges_of_unlike_sites_e": {"Te1": -0.89, "Te2": -0.89, "Te3": -1.09}, "mean_basin_volumes_Å3": {"In": 22.4, "Al": 8.6, "Te": 46.1}}, "structure": {"cell": {"a": 7.444, "b": 8.14, "c": 13.379, "beta": 123.32}, "sites": [["In", "4e", 0.074, 0.2452, 0.4971], ["Al", "4e", 0.2849, 0.5317, 0.859], ["Te", "4e", 0.0975, 0.0447, 0.6772], ["Te", "4e", 0.2728, 0.547, 0.661], ["Te", "4e", 0.4464, 0.2485, 0.4815]], "relaxed_in": "r²SCAN+rVV10", "starting_structure": "a calculated one from the Alexandria database"}, "ground_state": {"method": "r²SCAN+rVV10", "program": "our DFT code", "energy_above_hull_meV_per_atom": 33, "magnetic_order": "none"}, "notes_on_the_results": {"notes": ["The remaining notes are on the crystal's structure and ground state.", "Another structure of this formula, one from our own calculations in space group Cc, lies 32 meV per atom below the crystal."]}, "run_times": {"this_property": ["Our DFT code, r²SCAN+rVV10 single point with Bader charges (20 atoms, 60 k-points): 23 s on 16 vCPUs (AMD EPYC)."]}}